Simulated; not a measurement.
{"formula": "Fe(NH3)2C2O4", "space_group": "C2/c", "property": "Raman spectrum", "method": {"name": "harmonic modes at Γ, from force constants by displacements in r²SCAN+U+rVV10", "program": "The DFT code, with our own scripts for the modes and their symmetries", "known_error": "In our tests on 11 magnets with a gap, ten of them with a U, half of 62 measured Raman lines were met within 1.2%, and nine in ten within 3.8%."}, "notes": ["Only a few kinds of bond are examined in naming a mode's motion, so it may also stretch others.", "Scattering by magnons is left out.", "The remaining notes are on the crystal's structure and ground state.", "In our tests on oxides, the gap in r²SCAN with a U missed measured ones by 0.5 eV on average, and was about as often too wide as too narrow.", "r²SCAN+U+rVV10 can choose the wrong magnetic order, or give one to a crystal that really has none."], "caution": "Some of these results are doubtful; see the notes after them.", "structure": {"cell": {"a": 13.175, "b": 6.731, "c": 8.809, "beta": 128.27}, "sites": [["Fe", "4e", 0, 0.2615, 0.25], ["C", "8f", 0.0587, 0.056, 0.5881], ["O", "8f", 0.095, 0.2095, 0.5518], ["O", "8f", 0.1094, -0.0134, 0.7527], ["N", "8f", 0.1504, 0.4624, 0.3243], ["H", "8f", 0.129, 0.4208, 0.7349], ["H", "8f", 0.2021, 0.4828, 0.9614], ["H", "8f", 0.2157, 0.3776, 0.327]], "relaxed_in": "r²SCAN+U+rVV10 (U = 2.5 eV on Fe)", "starting_structure": "a measured one from the Crystallography Open Database"}, "values": {"lines_allowed_by_symmetry": 45, "strongest_line_cm-1": null, "strongest_line_percent_of_area": null, "strongest_line_efficiency_1e-9_per_cm_per_sr": null, "total_efficiency_1e-9_per_cm_per_sr": null, "lines": [{"frequency_cm-1": 72, "symmetry": "Bg", "kinetic_energy_and_motion": "O 69%, Fe 18%; turns C₂O₄ groups"}, {"frequency_cm-1": 94, "symmetry": "Bg", "kinetic_energy_and_motion": "O 51%, Fe 33%; turns C₂O₄ groups"}, {"frequency_cm-1": 101, "symmetry": "Ag", "kinetic_energy_and_motion": "O 56%, N 26%; turns C₂O₄ groups"}, {"frequency_cm-1": 120, "symmetry": "Bg", "kinetic_energy_and_motion": "N 62%, H 17%; shifts NH₃ groups"}, {"frequency_cm-1": 129, "symmetry": "Ag", "kinetic_energy_and_motion": "N 51%, O 22%; shifts NH₃ groups"}, {"frequency_cm-1": 154, "symmetry": "Ag", "kinetic_energy_and_motion": "Fe 52%, N 23%"}, {"frequency_cm-1": 173, "symmetry": "Bg", "kinetic_energy_and_motion": "Fe 65%, O 27%"}, {"frequency_cm-1": 182, "symmetry": "Bg", "kinetic_energy_and_motion": "N 73%, H 22%; shifts NH₃ groups"}, {"frequency_cm-1": 199, "symmetry": "Ag", "kinetic_energy_and_motion": "O 43%, N 29%"}, {"frequency_cm-1": 200, "symmetry": "Bg", "kinetic_energy_and_motion": "O 61%, N 21%; turns C₂O₄ groups"}, {"frequency_cm-1": 222, "symmetry": "Ag", "kinetic_energy_and_motion": "O 59%, N 28%; turns C₂O₄ groups"}, {"frequency_cm-1": 236, "symmetry": "Ag", "kinetic_energy_and_motion": "O 72%; turns C₂O₄ groups"}, {"frequency_cm-1": 239, "symmetry": "Bg", "kinetic_energy_and_motion": "O 49%, H 26%, Fe 20%; stretches Fe–O"}, {"frequency_cm-1": 262, "symmetry": "Ag", "kinetic_energy_and_motion": "H 76%, O 17%; turns NH₃ groups"}, {"frequency_cm-1": 271, "symmetry": "Bg", "kinetic_energy_and_motion": "H 74%; turns NH₃ groups"}, {"frequency_cm-1": 387, "symmetry": "Bg", "kinetic_energy_and_motion": "N 56%, Fe 24%; shifts NH₃ groups"}, {"frequency_cm-1": 395, "symmetry": "Ag", "kinetic_energy_and_motion": "N 68%, Fe 16%; shifts NH₃ groups"}, {"frequency_cm-1": 487, "symmetry": "Bg", "kinetic_energy_and_motion": "O 86%; bends C₂O₄ groups"}, {"frequency_cm-1": 507, "symmetry": "Ag", "kinetic_energy_and_motion": "O 87%; bends C₂O₄ groups"}, {"frequency_cm-1": 587, "symmetry": "Ag", "kinetic_energy_and_motion": "H 61%, O 26%; turns NH₃ groups"}, {"frequency_cm-1": 589, "symmetry": "Bg", "kinetic_energy_and_motion": "O 68%, H 17%; bends C₂O₄ groups"}, {"frequency_cm-1": 594, "symmetry": "Ag", "kinetic_energy_and_motion": "O 56%, H 27%; bends C₂O₄ groups"}, {"frequency_cm-1": 604, "symmetry": "Bg", "kinetic_energy_and_motion": "H 72%; turns NH₃ groups"}, {"frequency_cm-1": 655, "symmetry": "Ag", "kinetic_energy_and_motion": "H 90%; turns NH₃ groups"}, {"frequency_cm-1": 664, "symmetry": "Bg", "kinetic_energy_and_motion": "H 86%; turns NH₃ groups"}, {"frequency_cm-1": 856, "symmetry": "Bg", "kinetic_energy_and_motion": "C 88%; bends C₂O₄ groups"}, {"frequency_cm-1": 857, "symmetry": "Ag", "kinetic_energy_and_motion": "C 89%; bends C₂O₄ groups"}, {"frequency_cm-1": 904, "symmetry": "Bg", "kinetic_energy_and_motion": "O 73%, C 26%; stretches C–C"}, {"frequency_cm-1": 906, "symmetry": "Ag", "kinetic_energy_and_motion": "O 74%, C 26%; stretches C–C"}, {"frequency_cm-1": 1299, "symmetry": "Ag", "kinetic_energy_and_motion": "H 86%; bends NH₃ groups"}, {"frequency_cm-1": 1305, "symmetry": "Bg", "kinetic_energy_and_motion": "H 86%; bends NH₃ groups"}, {"frequency_cm-1": 1440, "symmetry": "Bg", "kinetic_energy_and_motion": "C 64%, O 36%; stretches C–O symmetrically"}, {"frequency_cm-1": 1440, "symmetry": "Ag", "kinetic_energy_and_motion": "C 64%, O 36%; stretches C–O symmetrically"}, {"frequency_cm-1": 1614, "symmetry": "Bg", "kinetic_energy_and_motion": "C 66%, O 21%; stretches C–O antisymmetrically"}, {"frequency_cm-1": 1625, "symmetry": "Ag", "kinetic_energy_and_motion": "C 69%, O 22%; stretches C–O antisymmetrically"}, {"frequency_cm-1": 1658, "symmetry": "Bg", "kinetic_energy_and_motion": "H 95%; bends NH₃ groups"}, {"frequency_cm-1": 1665, "symmetry": "Ag", "kinetic_energy_and_motion": "H 87%; bends NH₃ groups"}, {"frequency_cm-1": 1679, "symmetry": "Bg", "kinetic_energy_and_motion": "H 82%; bends NH₃ groups"}, {"frequency_cm-1": 1682, "symmetry": "Ag", "kinetic_energy_and_motion": "H 95%; bends NH₃ groups"}, {"frequency_cm-1": 3371, "symmetry": "Bg", "kinetic_energy_and_motion": "H 97%; stretches N–H symmetrically"}, {"frequency_cm-1": 3378, "symmetry": "Ag", "kinetic_energy_and_motion": "H 97%; stretches N–H symmetrically"}, {"frequency_cm-1": 3453, "symmetry": "Ag", "kinetic_energy_and_motion": "H 92%; stretches N–H antisymmetrically"}, {"frequency_cm-1": 3464, "symmetry": "Bg", "kinetic_energy_and_motion": "H 92%; stretches N–H antisymmetrically"}, {"frequency_cm-1": 3483, "symmetry": "Ag", "kinetic_energy_and_motion": "H 92%; stretches N–H antisymmetrically"}, {"frequency_cm-1": 3484, "symmetry": "Bg", "kinetic_energy_and_motion": "H 92%; stretches N–H antisymmetrically"}], "optical_modes_by_where_symmetry_allows_them": {"Raman": "22Ag + 23Bg", "infrared": "21Au + 21Bu"}}, "ground_state": {"method": "r²SCAN+U+rVV10", "program": "dft", "energy_above_hull_meV_per_atom": 54, "magnetic_order": "antiferromagnetic"}, "notes_on_the_results": {"notes": ["The lines' areas aren't calculated. The DFT code gives a magnet's only in a GGA, and in PBEsol without a U this one has no gap, or almost none.", "In its harmonic spectrum, by frozen waves, a mode at Γ or on the zone's boundary is too soft, beside the calculation's noise, to be sure of its frequency or that it's real."]}, "run_times": {"this_property": ["r²SCAN+U+rVV10 finite-difference Γ-point phonons with their ground state (30 atoms, 48 k-points, spin-polarised): 28 min on 16 vCPUs (AMD EPYC).", "PBEsol single point (30 atoms, 36 k-points, spin-polarised): 44 s on 4 vCPUs (Intel Xeon).", "Together these used 7.4 vCPU-hours."]}}